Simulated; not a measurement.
{"defect": "interstitial O", "place": "1.8 Å into the amorphous La₂O₃ from interface 1, amorphous La₂O₃ under amorphous SiO₂", "stack": "amorphous La₂O₃ on amorphous SiO₂", "series": ["interstitial O in a stack of amorphous La₂O₃ on amorphous SiO₂, by its depth at interface 1, amorphous La₂O₃ under amorphous SiO₂"], "model": "The clean cell has 195 atoms and is 11.0 × 11.0 Å in the plane. It repeats 13 Å of amorphous La₂O₃ and 13 Å of amorphous SiO₂, with no vacuum. The periodic stack has 13 Å of amorphous La₂O₃ and 13 Å of amorphous SiO₂, with two abrupt interfaces and no hydrogen. Both glasses were melted and quenched together, with walls to keep their cations from mixing, on the learned potential NEP89, and then annealed on the learned potential PET-MAD, while a restraint kept the layers from polarising along the normal. This one was chosen from 8 that r²SCAN relaxed, by their energies, gaps, built-in fields and odd coordinations. r²SCAN aged it by keeping whichever of 280 local disturbances lowered it, and relaxed its atoms and its period at a fixed area. It is one model of many possible local structures.", "method": "Plane-wave PAW DFT in our DFT code, with waves that fade out about a cutoff of 510 eV and end at 561, the one k-point (¼, ¼, ¼) and 0.01 eV of Gaussian smearing. The meta-GGA r²SCAN and the screened hybrid HSE06 each relaxed all the atoms, at a fixed lattice. The learned potential PET-MAD, which knows no charge, relaxed 74 starts near this site and proposed 30 forms. Rough neutral single points, and then the relaxed states' orbitals, suggested which charges could be stable with the Fermi level between about -1.6 and 5.4 eV on HSE06's scale below. No charge past ±4 was tried, nor past ±2 in a cell that differs from the clean one only by an O atom or an added H. r²SCAN relaxed the likeliest forms, and some that were built by rule, with the charge +2, +1, 0, −1 or −2. In each charge that it held, it also relaxed any new form among the lowest two that another learned potential found from those forms and 32 or more distortions. That search had two rounds, whose starts and forms are counted together, repeats included. The second had more and other distortions, and handed up to twice as many forms to r²SCAN. HSE06 relaxed the lowest of them and further starts, with the charge +2, +1, 0, −1 or −2. Each charge's lowest state was then solved again, in every functional, with a free spin and a search for lower electronic states. A charge counts only if it stays at the defect. Its periodic images are removed by this study's own solution of Komsa and Pasquarello's model, with a Gaussian charge and a fitted dipole between layers of calculated permittivity, lined up at the far atoms. As a check, HSE06 relaxed each state again in a cell of twice the area, without that search. A layer's band edges are calculated apart, in the same functional on a k-mesh, and lined up by the potential at its inner atoms. They are the bulk material's, and lack a thin layer's confinement, though a monolayer's are those of the lone sheet. A crystal's have r²SCAN's shift from spin–orbit coupling, which nothing else has, and a glass's lie in the tails of its bands. No energy has vibrations or temperature.", "known_errors": "Against 10 measured levels of dangling bonds at Si and SiC under SiO₂, HSE06 was 0.58 eV off on average (28% of the gap). That failed our check, as it did no better between like cases than predicting no change. On Si its +1/0 levels were on average 0.31 eV too low (28%), and its 0/−1 levels 0.13 eV too high (12%). On SiC those of a C adatom over a second-layer C, which may not be the measured centre, were 2.01 eV too high (62%). Against 46 measured levels of main-group defects in bulk crystals, placed in the middle of such stacks' channels, HSE06 gave a value for 43, and was 0.13 eV off on average (7% of the gap). That missed our marks, but beat predicting no change between like cases. Against 24 measured levels of transition metals placed likewise, HSE06 was 0.18 eV off on average (13% of the gap). That passed our check. Against 9 measured levels in insulators, which are less surely assigned, HSE06 gave a value for 7, and was 0.54 eV off on average (8% of the insulator's calculated gap), mostly too low. That missed our marks, but beat predicting no change between like cases. Against 36 measured valence offsets at insulators, HSE06 was 0.73 eV off on average (36% of their size), mostly too low. That missed our marks, but beat predicting no change between like cases. HSE06's isotropic hyperfine couplings were a median of 22% from 9 measured ones. That missed our marks, but beat predicting no change between like cases. A 4×4 k-mesh moved r²SCAN's formation energies of seven defects by up to 0.03 eV (about 1%) in a stack on Si that is 12 Å wide, and a Si vacancy's by 0.18 eV (about 5%) in one of 11 Å. The search for forms had one round unless the method says two, and it can miss a lower one, above all in a glass. After one round, a harder search put some charge over 0.1 eV lower in r²SCAN in 18 of 70 random defects, by 0.55 eV on average (19% of those formation energies) and up to 1.3. After two, a third round did so in 8 of 50 others, by 0.47 eV on average (23% of those formation energies) and up to 1.0. A state with fewer than two unpaired electrons had our DFT code's light search for lower electronic states, and its standard one lowered none of 180 such states. In 139 defects, VASP's r²SCAN levels on the same structures differed by 0.02 eV on average (0.8% of the first layer's HSE06 gap).", "notes": ["In HSE06's charge −1 and −2 the stack has rebonded well beyond the defect, and an atom over 5 Å away has moved by over 1 Å. Its energy and levels include that rearrangement.", "In HSE06's charge +2 the added atom has displaced one of the stack's own, which leaves O62 as the interstitial. ", "In HSE06's charge +1, 0, −1 and −2 the added atom has pushed one of the stack's own over 2 Å away. The place given is the added atom's, and the trap may lie several Å from it.", "In HSE06's charge +2, +1, 0, −1 and −2 the atoms that have moved or rebonded reach nearly or right across the cell, so that form may need its own periodic images. ", "In charge +2 it lies 3.4 Å into the amorphous La₂O₃ from interface 1, amorphous La₂O₃ under amorphous SiO₂."], "conventions": "Edges, levels and orbitals count from each functional's own valence edge of amorphous La₂O₃, where that layer comes nearest to the defect. A formation energy has the Fermi level there, and exchanges atoms with O₂ molecules. Atoms keep their numbers in the clean stack. The near atoms' places count from the defect's centre, with z across the layers. Each is at its periodic image nearest that, so a bond may cross the cell's edge. An IAO charge is an atom's charge in our DFT code's intrinsic atomic orbitals. A distortion includes any shift of whole layers against each other, which so small a cell can exaggerate.", "band_edges_eV": {"HSE06": {"amorphous La₂O₃": {"valence": 0.0, "conduction": 4.72}, "amorphous SiO₂": {"valence": -2.08, "conduction": 5.39}}, "HISS": {"amorphous La₂O₃": {"valence": 0.0, "conduction": 5.35}, "amorphous SiO₂": {"valence": -2.36, "conduction": 6.18}}, "TASK": {"amorphous La₂O₃": {"valence": 0.0, "conduction": 4.85}, "amorphous SiO₂": {"valence": -2.14, "conduction": 6.35}}, "r²SCAN": {"amorphous La₂O₃": {"valence": 0.0, "conduction": 3.73}, "amorphous SiO₂": {"valence": -1.87, "conduction": 4.49}}}, "lowest held charges as the Fermi level rises through the gap of amorphous La₂O₃": {"HSE06": ["+2 (with carriers in a trap beside the site)", "0", "−2"], "HISS": ["+2 (with carriers in a trap beside the site)", "0", "−2"], "TASK": ["+2 (with carriers in a trap beside the site)", "0", "−2"], "r²SCAN": ["+2 (with carriers in a trap beside the site)", "0", "−2"]}, "U = E(q+1) + E(q−1) − 2E(q), in eV, by q": {"−1": {"HSE06": -1.35, "HISS": -1.45, "TASK": -0.68, "r²SCAN": -0.83}}, "to_add_to_HSE06's_formation_energies_eV": {"with O from amorphous La₂O₃ that is in equilibrium with the element La": 5.65}, "agreement_of_the_functionals": {"formation_energies_of_one_sign": "5 of 5"}, "run_times": ["r²SCAN relaxation in our DFT code, 21 runs (195 to 196 atoms): 94 to 785 s each on 16 vCPUs (AMD EPYC, Intel Xeon, Intel Xeon 6975P-C).", "search of the defect's forms with the learned potential PET-MAD, 2 runs (196 atoms): 280 to 372 s each on 16 vCPUs (Intel Xeon).", "r²SCAN single point with a search for lower states in our DFT code (195 atoms): 114 s on 16 vCPUs (AMD EPYC).", "r²SCAN rough single points on the proposed forms in our DFT code, 5 runs (196 atoms): 89 to 314 s each on 16 vCPUs (AMD EPYC, Intel Xeon, Intel Xeon 6975P-C).", "relaxations with a learned potential, and not DFT, 10 runs (196 atoms): 4 to 22 s each on one shared H100.", "r²SCAN relaxation in our DFT code, 12 runs (195 to 196 atoms): 13 to 21 s each on one H100.", "r²SCAN single point with a search for lower states in our DFT code, 5 runs (196 atoms): 12 to 14 s each on one H100.", "HSE06 relaxation in our DFT code (195 atoms): 438 s on 16 vCPUs (AMD EPYC).", "HSE06 single point with a search for lower states in our DFT code (195 atoms): 28 s on one H200.", "HSE06 relaxation in our DFT code, 14 runs (196 to 391 atoms): 19 to 170 s each on one H100.", "HSE06 single point with a search for lower states in our DFT code, 7 runs (196 atoms): 30 to 33 s each on one H100.", "HISS single point with a search for lower states in our DFT code, 5 runs (196 atoms): 43 to 47 s each on one H100.", "HISS single point with a search for lower states in our DFT code (195 atoms): 43 s on one H200.", "TASK single point with a search for lower states in our DFT code, 5 runs (196 atoms): 12 to 13 s each on one H100.", "TASK single point with a search for lower states in our DFT code (195 atoms): 116 s on 16 vCPUs (AMD EPYC)."]}